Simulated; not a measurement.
{"material": "amorphous Mg₀.₉Sr₀.₁O₀.₇₃N₀.₁₈ on GaN", "family": "amorphous insulators on GaN and silicon carbide", "design": {"channel": "GaN", "host": "Mg", "guest": "Sr", "share": 0.1, "nitrogen": 0.2}, "what": "one periodic stack of amorphous Mg₀.₉Sr₀.₁O₀.₇₃N₀.₁₈ and GaN(0001), with two interfaces", "formula": "Ga120Mg63Sr7H18N134O58", "method": "Quenched from the melt with the learned potential PET-MAD, and partly relaxed in r²SCAN with the channel's inner planes held. The barriers use this stack's line-up, HSE06 edges for the channel, and dielectric-dependent PBE0 edges for the vibrating glass. The channel is two mirrored halves, whose backs are capped with hydrogen and face each other across a gap.", "check_against_measurements": {"summary": "Barriers for holes were compared with 18 photoemission values from three groups, mostly of simple oxides on GaN. A change of insulator within one group's values was 0.63 eV off, against 1.03 eV for predicting no change, but among the metal oxides alone it was hardly better than predicting no change. Barriers for electrons failed the same check (1.6 eV off, no better than no change), and oxynitrides, the interface's own dipole and the other properties are unchecked.", "properties": {"barrier for holes": {"bar": "missed, with an error in a change of 0.63 eV, where 0.5 was allowed and predicting no change gives 1.03", "least_change_taken_as_resolved": "0.65 eV"}}, "failed": {"barrier for electrons": "an error in a change of 1.63 eV, against a bar of 0.50 and 1.60 for predicting no change"}}, "known_limit": "Against 12 measured cases on GaN and SiC, ten of this method's conduction edges were within about 0.8 eV, as often high as low. MgO's was about 3 eV too low, and that of an oxide of Al and Ti 1.5 eV too high. So a change in the barrier for electrons between insulators was no better than predicting none.", "caveats": ["By our own rule, a cell is partly crystallised if its cations' strongest Bragg peak is over half a perfect crystal's. Glassy ones have 0.15 to 0.4 of it, and some lie between.", "The hybrid's gaps of these glasses can miss those of real films by about 2 eV either way. Silica's is 9.9 eV against a measured 8.9 (Afanas'ev and Stesmans, 2000), and MgO's barriers on GaN are 2.3 eV for holes and 0.1 for electrons, against a measured 1.2 and 2.8 (Supardan and colleagues, 2019)."], "why_null": "On GaN, this method put the conduction edge about 3 eV too low for MgO, and 1.5 eV too high for an oxide of Al and Ti, so it gives no barrier for electrons for insulators like those.", "against_photoemission": "This very pair wasn't compared. In the check's MgO on GaN, the insulator's conduction edge over the channel's valence edge is 2.91 eV below one group's measured value, and the barrier for holes is 1.12 eV above one group's measured value. Nitrogen moves the valence edge, and this design may miss by another amount.", "quench_ps": 13.8, "partly_crystallised": false, "strongest_bragg_peak_of_the_cations": 0.234, "barriers_ev": {"electrons": null, "holes": -0.346}, "r2scan_gap_at_one_k_point_ev": 1.081, "largest_force_left_ev_angstrom": 0.059, "structure_from_learned_potential": {"lattice_angstrom": [[9.567, 5.524, 0.0], [-9.567, 5.524, 0.0], [0.0, 0.0, 48.045]], "sites_fractional": [["Ga", 0.0002, 0.5016, 0.5806], ["Ga", 0.1613, 0.8333, 0.5851], ["Ga", 0.9996, 1.0, 0.5867], ["Ga", 0.1631, 0.3338, 0.5887], ["Ga", 0.3284, 0.6619, 0.583], ["Ga", 0.3316, 0.1669, 0.584], ["Ga", 0.4976, 0.5047, 0.5835], ["Ga", 0.6603, 0.8331, 0.5893], ["Ga", 0.4879, 0.9903, 0.5835], ["Ga", 0.6674, 0.3308, 0.5833], ["Ga", 0.8269, 0.6647, 0.5825], ["Ga", 0.8363, 0.1673, 0.575], ["N", 0.1662, 0.6712, 0.5699], ["N", 0.3281, 0.9988, 0.5707], ["N", 0.1637, 0.167, 0.572], ["N", 0.3269, 0.4946, 0.5705], ["N", 0.4973, 0.8301, 0.5708], ["N", 0.5005, 0.3346, 0.5713], ["N", 0.6636, 0.6725, 0.5709], ["N", 0.8314, 0.9964, 0.572], ["N", 0.6623, 0.1597, 0.5711], ["N", 0.8298, 0.4983, 0.5695], ["N", 0.9963, 0.8335, 0.5712], ["N", 0.0016, 0.334, 0.5693], ["Ga", 0.1679, 0.6687, 0.5295], ["Ga", 0.332, 0.9997, 0.5299], ["Ga", 0.1659, 0.1672, 0.5311], ["Ga", 0.3321, 0.4987, 0.5302], ["Ga", 0.5004, 0.8324, 0.5303], ["Ga", 0.4995, 0.3337, 0.5302], ["Ga", 0.6658, 0.6678, 0.5303], ["Ga", 0.8329, 0.9956, 0.5299], ["Ga", 0.664, 0.1657, 0.5289], ["Ga", 0.8327, 0.5002, 0.5292], ["Ga", 0.0003, 0.8338, 0.5303], ["Ga", 0.0036, 0.3355, 0.5286], ["N", 0.0, 0.5, 0.5166], ["N", 0.1667, 0.8333, 0.5166], ["N", 0.0, 0.0, 0.5166], ["N", 0.1667, 0.3333, 0.5166], ["N", 0.3333, 0.6667, 0.5166], ["N", 0.3333, 0.1667, 0.5166], ["N", 0.5, 0.5, 0.5166], ["N", 0.6667, 0.8333, 0.5166], ["N", 0.5, 0.0, 0.5166], ["N", 0.6667, 0.3333, 0.5166], ["N", 0.8333, 0.6667, 0.5166], ["N", 0.8333, 0.1667, 0.5166], ["Ga", 0.0, 0.5, 0.4759], ["Ga", 0.1667, 0.8333, 0.4759], ["Ga", 0.0, 0.0, 0.4759], ["Ga", 0.1667, 0.3333, 0.4759], ["Ga", 0.3333, 0.6667, 0.4759], ["Ga", 0.3333, 0.1667, 0.4759], ["Ga", 0.5, 0.5, 0.4759], ["Ga", 0.6667, 0.8333, 0.4759], ["Ga", 0.5, 0.0, 0.4759], ["Ga", 0.6667, 0.3333, 0.4759], ["Ga", 0.8333, 0.6667, 0.4759], ["Ga", 0.8333, 0.1667, 0.4759], ["N", 0.1667, 0.6667, 0.4626], ["N", 0.3333, 1.0, 0.4626], ["N", 0.1667, 0.1667, 0.4626], ["N", 0.3333, 0.5, 0.4626], ["N", 0.5, 0.8333, 0.4626], ["N", 0.5, 0.3333, 0.4626], ["N", 0.6667, 0.6667, 0.4626], ["N", 0.8333, 1.0, 0.4626], ["N", 0.6667, 0.1667, 0.4626], ["N", 0.8333, 0.5, 0.4626], ["N", 0.0, 0.8333, 0.4626], ["N", 1.0, 0.3333, 0.4626], ["Ga", 0.1667, 0.6667, 0.4218], ["Ga", 0.3333, 1.0, 0.4218], ["Ga", 0.1667, 0.1667, 0.4218], ["Ga", 0.3333, 0.5, 0.4218], ["Ga", 0.5, 0.8333, 0.4218], ["Ga", 0.5, 0.3333, 0.4218], ["Ga", 0.6667, 0.6667, 0.4218], ["Ga", 0.8333, 1.0, 0.4218], ["Ga", 0.6667, 0.1667, 0.4218], ["Ga", 0.8333, 0.5, 0.4218], ["Ga", 0.0, 0.8333, 0.4218], ["Ga", 1.0, 0.3333, 0.4218], ["N", 0.0, 0.5, 0.4085], ["N", 0.1667, 0.8333, 0.4085], ["N", 0.0, 0.0, 0.4085], ["N", 0.1667, 0.3333, 0.4085], ["N", 0.3333, 0.6667, 0.4085], ["N", 0.3333, 0.1667, 0.4085], ["N", 0.5, 0.5, 0.4085], ["N", 0.6667, 0.8333, 0.4085], ["N", 0.5, 0.0, 0.4085], ["N", 0.6667, 0.3333, 0.4085], ["N", 0.8333, 0.6667, 0.4085], ["N", 0.8333, 0.1667, 0.4085], ["Ga", 0.0, 0.5, 0.3678], ["Ga", 0.1667, 0.8333, 0.3678], ["Ga", 0.0, 0.0, 0.3678], ["Ga", 0.1667, 0.3333, 0.3678], ["Ga", 0.3333, 0.6667, 0.3678], ["Ga", 0.3333, 0.1667, 0.3678], ["Ga", 0.5, 0.5, 0.3678], ["Ga", 0.6667, 0.8333, 0.3678], ["Ga", 0.5, 0.0, 0.3678], ["Ga", 0.6667, 0.3333, 0.3678], ["Ga", 0.8333, 0.6667, 0.3678], ["Ga", 0.8333, 0.1667, 0.3678], ["N", 0.1667, 0.6667, 0.3544], ["N", 0.3333, 1.0, 0.3544], ["N", 0.1667, 0.1667, 0.3544], ["N", 0.3333, 0.5, 0.3544], ["N", 0.5, 0.8333, 0.3544], ["N", 0.5, 0.3333, 0.3544], ["N", 0.6667, 0.6667, 0.3544], ["N", 0.8333, 1.0, 0.3544], ["N", 0.6667, 0.1667, 0.3544], ["N", 0.8333, 0.5, 0.3544], ["N", 0.0, 0.8333, 0.3544], ["N", 1.0, 0.3333, 0.3544], ["H", 0.3333, 1.0, 0.3332], ["H", 0.1667, 0.1667, 0.3332], ["H", 0.3333, 0.5, 0.3332], ["H", 0.5, 0.8333, 0.3332], ["H", 0.6667, 0.6667, 0.3332], ["H", 0.6667, 0.1667, 0.3332], ["H", 0.8333, 0.5, 0.3332], ["H", 0.0, 0.8333, 0.3332], ["H", 1.0, 0.3333, 0.3332], ["Ga", 0.0078, 0.5026, 0.0007], ["Ga", 0.1658, 0.8316, 0.9994], ["Ga", 0.0018, 0.9992, 0.9966], ["Ga", 0.1755, 0.3389, 0.9942], ["Ga", 0.3385, 0.6709, 0.9974], ["Ga", 0.3354, 0.1721, 0.0077], ["Ga", 0.5018, 0.5035, 0.9988], ["Ga", 0.671, 0.8369, 0.9993], ["Ga", 0.4988, 0.9947, 0.0098], ["Ga", 0.667, 0.3341, 0.9966], ["Ga", 0.8386, 0.6656, 0.0007], ["Ga", 0.8468, 0.1709, 0.9991], ["N", 0.1721, 0.6714, 0.0136], ["N", 0.3331, 0.0011, 0.0136], ["N", 0.167, 0.1685, 0.0127], ["N", 0.336, 0.5023, 0.0126], ["N", 0.5038, 0.8317, 0.015], ["N", 0.5049, 0.3365, 0.0133], ["N", 0.6703, 0.6679, 0.013], ["N", 0.8382, 0.0029, 0.013], ["N", 0.6694, 0.1645, 0.0115], ["N", 0.8338, 0.4947, 0.0131], ["N", 0.0037, 0.8354, 0.0135], ["N", 0.0079, 0.3352, 0.0128], ["Ga", 0.1678, 0.667, 0.0538], ["Ga", 0.3305, 0.9984, 0.056], ["Ga", 0.1632, 0.1673, 0.0538], ["Ga", 0.3328, 0.4994, 0.0527], ["Ga", 0.5002, 0.8291, 0.0553], ["Ga", 0.5033, 0.3368, 0.0545], ["Ga", 0.6672, 0.6667, 0.0535], ["Ga", 0.8341, 0.0001, 0.0534], ["Ga", 0.6707, 0.1698, 0.0543], ["Ga", 0.8341, 0.4999, 0.0536], ["Ga", 0.0, 0.8341, 0.0537], ["Ga", 0.0022, 0.334, 0.0533], ["N", 0.0, 0.5, 0.0674], ["N", 0.1667, 0.8333, 0.0674], ["N", 0.0, 0.0, 0.0674], ["N", 0.1667, 0.3333, 0.0674], ["N", 0.3333, 0.6667, 0.0674], ["N", 0.3333, 0.1667, 0.0674], ["N", 0.5, 0.5, 0.0674], ["N", 0.6667, 0.8333, 0.0674], ["N", 0.5, 0.0, 0.0674], ["N", 0.6667, 0.3333, 0.0674], ["N", 0.8333, 0.6667, 0.0674], ["N", 0.8333, 0.1667, 0.0674], ["Ga", 0.0, 0.5, 0.1081], ["Ga", 0.1667, 0.8333, 0.1081], ["Ga", 0.0, 0.0, 0.1081], ["Ga", 0.1667, 0.3333, 0.1081], ["Ga", 0.3333, 0.6667, 0.1081], ["Ga", 0.3333, 0.1667, 0.1081], ["Ga", 0.5, 0.5, 0.1081], ["Ga", 0.6667, 0.8333, 0.1081], ["Ga", 0.5, 0.0, 0.1081], ["Ga", 0.6667, 0.3333, 0.1081], ["Ga", 0.8333, 0.6667, 0.1081], ["Ga", 0.8333, 0.1667, 0.1081], ["N", 0.1667, 0.6667, 0.1214], ["N", 0.3333, 1.0, 0.1214], ["N", 0.1667, 0.1667, 0.1214], ["N", 0.3333, 0.5, 0.1214], ["N", 0.5, 0.8333, 0.1214], ["N", 0.5, 0.3333, 0.1214], ["N", 0.6667, 0.6667, 0.1214], ["N", 0.8333, 1.0, 0.1214], ["N", 0.6667, 0.1667, 0.1214], ["N", 0.8333, 0.5, 0.1214], ["N", 0.0, 0.8333, 0.1214], ["N", 1.0, 0.3333, 0.1214], ["Ga", 0.1667, 0.6667, 0.1622], ["Ga", 0.3333, 1.0, 0.1622], ["Ga", 0.1667, 0.1667, 0.1622], ["Ga", 0.3333, 0.5, 0.1622], ["Ga", 0.5, 0.8333, 0.1622], ["Ga", 0.5, 0.3333, 0.1622], ["Ga", 0.6667, 0.6667, 0.1622], ["Ga", 0.8333, 1.0, 0.1622], ["Ga", 0.6667, 0.1667, 0.1622], ["Ga", 0.8333, 0.5, 0.1622], ["Ga", 0.0, 0.8333, 0.1622], ["Ga", 1.0, 0.3333, 0.1622], ["N", 0.0, 0.5, 0.1755], ["N", 0.1667, 0.8333, 0.1755], ["N", 0.0, 0.0, 0.1755], ["N", 0.1667, 0.3333, 0.1755], ["N", 0.3333, 0.6667, 0.1755], ["N", 0.3333, 0.1667, 0.1755], ["N", 0.5, 0.5, 0.1755], ["N", 0.6667, 0.8333, 0.1755], ["N", 0.5, 0.0, 0.1755], ["N", 0.6667, 0.3333, 0.1755], ["N", 0.8333, 0.6667, 0.1755], ["N", 0.8333, 0.1667, 0.1755], ["Ga", 0.0, 0.5, 0.2162], ["Ga", 0.1667, 0.8333, 0.2162], ["Ga", 0.0, 0.0, 0.2162], ["Ga", 0.1667, 0.3333, 0.2162], ["Ga", 0.3333, 0.6667, 0.2162], ["Ga", 0.3333, 0.1667, 0.2162], ["Ga", 0.5, 0.5, 0.2162], ["Ga", 0.6667, 0.8333, 0.2162], ["Ga", 0.5, 0.0, 0.2162], ["Ga", 0.6667, 0.3333, 0.2162], ["Ga", 0.8333, 0.6667, 0.2162], ["Ga", 0.8333, 0.1667, 0.2162], ["N", 0.1667, 0.6667, 0.2296], ["N", 0.3333, 1.0, 0.2296], ["N", 0.1667, 0.1667, 0.2296], ["N", 0.3333, 0.5, 0.2296], ["N", 0.5, 0.8333, 0.2296], ["N", 0.5, 0.3333, 0.2296], ["N", 0.6667, 0.6667, 0.2296], ["N", 0.8333, 1.0, 0.2296], ["N", 0.6667, 0.1667, 0.2296], ["N", 0.8333, 0.5, 0.2296], ["N", 0.0, 0.8333, 0.2296], ["N", 1.0, 0.3333, 0.2296], ["H", 0.3333, 1.0, 0.2508], ["H", 0.1667, 0.1667, 0.2508], ["H", 0.3333, 0.5, 0.2508], ["H", 0.5, 0.8333, 0.2508], ["H", 0.6667, 0.6667, 0.2508], ["H", 0.6667, 0.1667, 0.2508], ["H", 0.8333, 0.5, 0.2508], ["H", 0.0, 0.8333, 0.2508], ["H", 1.0, 0.3333, 0.2508], ["Mg", 0.1301, 0.0952, 0.8944], ["O", 0.5519, 0.7068, 0.7527], ["O", 0.5036, 0.892, 0.715], ["Sr", 0.7469, 0.2654, 0.8365], ["O", 0.3131, 0.6486, 0.6211], ["Mg", 0.0184, 0.6676, 0.9429], ["N", 0.0346, 0.2994, 0.7146], ["O", 0.2843, 0.7671, 0.6694], ["N", 0.0601, 0.8874, 0.8838], ["O", 0.4836, 0.9825, 0.6226], ["Mg", 0.0803, 0.9746, 0.8435], ["Mg", 0.3515, 0.862, 0.7441], ["Mg", 0.4157, 0.2644, 0.6889], ["O", 0.9192, 0.4718, 0.7431], ["O", 0.6372, 0.3011, 0.7696], ["N", 0.1495, 0.3293, 0.6277], ["O", 0.0011, 0.5003, 0.6182], ["O", 0.7161, 0.6884, 0.9178], ["Mg", 0.717, 0.3976, 0.7343], ["O", 0.2151, 0.4372, 0.8366], ["Mg", 0.3513, 0.3729, 0.933], ["O", 0.0524, 0.6063, 0.7917], ["O", 0.3972, 0.5509, 0.9089], ["O", 0.9856, 0.1476, 0.9003], ["Mg", 0.5161, 0.3497, 0.6329], ["O", 0.2038, 0.1675, 0.6782], ["O", 0.6025, 0.4085, 0.6693], ["Mg", 0.2106, 0.7811, 0.807], ["O", 0.8348, 0.7586, 0.6719], ["O", 0.5562, 0.3957, 0.9074], ["Mg", 0.44, 0.2505, 0.7555], ["Mg", 0.5084, 0.5292, 0.7174], ["O", 0.5144, 0.4099, 0.8423], ["Mg", 0.6793, 0.0507, 0.63], ["Mg", 0.1651, 0.0004, 0.9437], ["N", 0.3585, 0.6963, 0.9596], ["Mg", 0.9577, 0.6445, 0.8262], ["N", 0.6558, 0.3084, 0.9578], ["Mg", 0.6809, 0.5915, 0.8342], ["Mg", 0.66, 0.2567, 0.6666], ["O", 0.2983, 0.1617, 0.9211], ["Mg", 0.6396, 0.1104, 0.9573], ["O", 0.6861, 0.7352, 0.8048], ["N", 0.9448, 0.5208, 0.6726], ["Sr", 0.4328, 0.1885, 0.8664], ["Mg", 0.991, 0.355, 0.6436], ["Mg", 0.6577, 0.8902, 0.7325], ["Mg", 0.3224, 0.3429, 0.8282], ["Mg", 0.974, 0.8138, 0.64], ["N", 0.9986, 0.9979, 0.958], ["O", 0.0851, 0.8571, 0.8143], ["O", 0.1559, 0.8337, 0.6246], ["Mg", 0.0039, 0.622, 0.885], ["O", 0.9406, 0.0124, 0.8227], ["Mg", 0.996, 0.9348, 0.7889], ["O", 0.8523, 0.6639, 0.9625], ["O", 0.2081, 0.1716, 0.8551], ["Mg", 0.6697, 0.6801, 0.6431], ["O", 0.6886, 0.0121, 0.839], ["Mg", 0.3581, 0.6446, 0.7647], ["Mg", 0.5192, 0.076, 0.7101], ["N", 0.4087, 0.8345, 0.7904], ["Mg", 0.749, 0.8743, 0.8355], ["N", 0.3561, 0.3207, 0.7272], ["Mg", 0.2343, 0.3028, 0.7637], ["Mg", 0.0958, 0.4643, 0.7415], ["O", 0.0264, 0.5141, 0.9623], ["Mg", 0.855, 0.4233, 0.7828], ["Mg", 0.1179, 0.4704, 0.8059], ["Mg", 0.8566, 0.371, 0.9447], ["O", 0.4563, 0.1167, 0.6745], ["Mg", 0.8949, 0.1198, 0.7934], ["O", 0.8063, 0.1936, 0.6537], ["Mg", 0.3271, 0.8322, 0.9393], ["O", 0.8832, 0.512, 0.9161], ["Mg", 0.3394, 0.002, 0.6437], ["Mg", 0.1109, 0.68, 0.6954], ["Mg", 0.8664, 0.7835, 0.718], ["O", 0.5233, 0.1442, 0.8174], ["N", 0.7098, 0.5753, 0.7264], ["Mg", 0.6823, 0.5128, 0.942], ["Mg", 0.2232, 0.344, 0.6987], ["Sr", 0.1731, 0.0366, 0.7234], ["Mg", 0.9291, 0.1232, 0.7371], ["O", 0.674, 0.3259, 0.6217], ["N", 0.395, 0.056, 0.7445], ["Mg", 0.4942, 0.9591, 0.8285], ["N", 0.6568, 0.8549, 0.629], ["Mg", 0.5644, 0.5686, 0.891], ["Sr", 0.0172, 0.2243, 0.8544], ["Mg", 0.3731, 0.7054, 0.6986], ["Mg", 0.1541, 0.6605, 0.6386], ["Mg", 0.5141, 0.6711, 0.9437], ["Sr", 0.6333, 0.0068, 0.8907], ["O", 0.5115, 0.5, 0.9604], ["O", 0.9103, 0.7922, 0.7615], ["O", 0.5024, 0.5124, 0.6222], ["Mg", 0.5403, 0.0893, 0.7763], ["O", 0.7312, 0.0213, 0.7674], ["Mg", 0.8986, 0.3572, 0.7016], ["Mg", 0.3341, 0.5002, 0.6421], ["O", 0.67, 0.8405, 0.9614], ["Mg", 0.7766, 0.5612, 0.6867], ["O", 0.122, 0.6667, 0.8504], ["O", 0.2103, 0.461, 0.7723], ["O", 0.833, 0.5882, 0.8636], ["O", 0.8394, 0.1863, 0.9593], ["Mg", 0.7083, 0.6655, 0.7663], ["N", 0.1776, 0.3397, 0.9554], ["O", 0.6709, 0.2336, 0.883], ["O", 0.3739, 0.3031, 0.7905], ["O", 0.9261, 0.3058, 0.8044], ["O", 0.1808, 0.707, 0.9097], ["O", 0.6765, 0.7263, 0.8632], ["Mg", 0.4993, 0.2125, 0.9284], ["O", 0.489, 0.021, 0.931], ["O", 0.0545, 0.7879, 0.7169], ["N", 0.3935, 0.5464, 0.6832], ["Mg", 0.7291, 0.4269, 0.8901], ["Sr", 0.8849, 0.0194, 0.6692], ["O", 0.2376, 0.6647, 0.7313], ["O", 0.1787, 0.8478, 0.9604], ["Mg", 0.1768, 0.1693, 0.6385], ["Mg", 0.9984, 0.1676, 0.9415], ["O", 0.7666, 0.496, 0.8101], ["O", 0.8407, 0.9486, 0.7166], ["O", 0.407, 0.9135, 0.865], ["Mg", 0.8252, 0.8209, 0.9474], ["Mg", 0.9947, 0.6762, 0.7522], ["O", 0.0082, 0.9954, 0.6254], ["Mg", 0.1979, 0.5253, 0.9442], ["Mg", 0.6003, 0.8367, 0.7865], ["O", 0.0471, 0.1186, 0.768], ["Mg", 0.2186, 0.8426, 0.8775], ["Mg", 0.5568, 0.3371, 0.8055], ["Sr", 0.313, 0.6309, 0.869], ["O", 0.819, 0.6537, 0.6209], ["Mg", 0.4506, 0.8038, 0.642], ["Mg", 0.8414, 0.4989, 0.6347], ["O", 0.6974, 0.2558, 0.707], ["Mg", 0.8449, 0.7587, 0.8854], ["O", 0.3436, 0.1701, 0.6229]]}, "structure_after_r2scan": {"lattice_angstrom": [[9.567, 5.524, 0.0], [-9.567, 5.524, 0.0], [0.0, 0.0, 48.045]], "sites_fractional": [["Ga", 0.9988, 0.5009, 0.5812], ["Ga", 0.1599, 0.8321, 0.5855], ["Ga", 0.9994, 0.9997, 0.5869], ["Ga", 0.1629, 0.3335, 0.5885], ["Ga", 0.3264, 0.6611, 0.5835], ["Ga", 0.3306, 0.1654, 0.584], ["Ga", 0.4968, 0.5037, 0.5835], ["Ga", 0.6596, 0.8322, 0.5897], ["Ga", 0.4853, 0.9886, 0.5835], ["Ga", 0.6673, 0.33, 0.5832], ["Ga", 0.8255, 0.6636, 0.5829], ["Ga", 0.8361, 0.1669, 0.5753], ["N", 0.1647, 0.6702, 0.5701], ["N", 0.3263, 0.9973, 0.5706], ["N", 0.1633, 0.1663, 0.5719], ["N", 0.327, 0.4955, 0.5705], ["N", 0.4958, 0.8289, 0.5709], ["N", 0.4998, 0.3336, 0.5712], ["N", 0.6627, 0.6714, 0.571], ["N", 0.8312, 0.9959, 0.572], ["N", 0.6613, 0.1582, 0.571], ["N", 0.8291, 0.4979, 0.5695], ["N", 0.9953, 0.8327, 0.5713], ["N", 0.0009, 0.3342, 0.5694], ["Ga", 0.1677, 0.6687, 0.5299], ["Ga", 0.3316, 0.9994, 0.5301], ["Ga", 0.1658, 0.1671, 0.5312], ["Ga", 0.3321, 0.4989, 0.5304], ["Ga", 0.5002, 0.832, 0.5306], ["Ga", 0.4994, 0.3337, 0.5304], ["Ga", 0.6658, 0.6678, 0.5305], ["Ga", 0.833, 0.9955, 0.5302], ["Ga", 0.664, 0.1655, 0.5292], ["Ga", 0.8328, 0.5004, 0.5295], ["Ga", 0.0001, 0.8337, 0.5307], ["Ga", 0.0035, 0.3356, 0.5289], ["N", 0.0, 0.5, 0.5166], ["N", 0.1667, 0.8333, 0.5166], ["N", 0.0, 0.0, 0.5166], ["N", 0.1667, 0.3333, 0.5166], ["N", 0.3333, 0.6667, 0.5166], ["N", 0.3333, 0.1667, 0.5166], ["N", 0.5, 0.5, 0.5166], ["N", 0.6667, 0.8333, 0.5166], ["N", 0.5, 0.0, 0.5166], ["N", 0.6667, 0.3333, 0.5166], ["N", 0.8333, 0.6667, 0.5166], ["N", 0.8333, 0.1667, 0.5166], ["Ga", 0.0, 0.5, 0.4759], ["Ga", 0.1667, 0.8333, 0.4759], ["Ga", 0.0, 0.0, 0.4759], ["Ga", 0.1667, 0.3333, 0.4759], ["Ga", 0.3333, 0.6667, 0.4759], ["Ga", 0.3333, 0.1667, 0.4759], ["Ga", 0.5, 0.5, 0.4759], ["Ga", 0.6667, 0.8333, 0.4759], ["Ga", 0.5, 0.0, 0.4759], ["Ga", 0.6667, 0.3333, 0.4759], ["Ga", 0.8333, 0.6667, 0.4759], ["Ga", 0.8333, 0.1667, 0.4759], ["N", 0.1667, 0.6667, 0.4626], ["N", 0.3333, 1.0, 0.4626], ["N", 0.1667, 0.1667, 0.4626], ["N", 0.3333, 0.5, 0.4626], ["N", 0.5, 0.8333, 0.4626], ["N", 0.5, 0.3333, 0.4626], ["N", 0.6667, 0.6667, 0.4626], ["N", 0.8333, 1.0, 0.4626], ["N", 0.6667, 0.1667, 0.4626], ["N", 0.8333, 0.5, 0.4626], ["N", 0.0, 0.8333, 0.4626], ["N", 1.0, 0.3333, 0.4626], ["Ga", 0.1667, 0.6667, 0.4218], ["Ga", 0.3333, 1.0, 0.4218], ["Ga", 0.1667, 0.1667, 0.4218], ["Ga", 0.3333, 0.5, 0.4218], ["Ga", 0.5, 0.8333, 0.4218], ["Ga", 0.5, 0.3333, 0.4218], ["Ga", 0.6667, 0.6667, 0.4218], ["Ga", 0.8333, 1.0, 0.4218], ["Ga", 0.6667, 0.1667, 0.4218], ["Ga", 0.8333, 0.5, 0.4218], ["Ga", 0.0, 0.8333, 0.4218], ["Ga", 1.0, 0.3333, 0.4218], ["N", 0.0, 0.5, 0.4085], ["N", 0.1667, 0.8333, 0.4085], ["N", 0.0, 0.0, 0.4085], ["N", 0.1667, 0.3333, 0.4085], ["N", 0.3333, 0.6667, 0.4085], ["N", 0.3333, 0.1667, 0.4085], ["N", 0.5, 0.5, 0.4085], ["N", 0.6667, 0.8333, 0.4085], ["N", 0.5, 0.0, 0.4085], ["N", 0.6667, 0.3333, 0.4085], ["N", 0.8333, 0.6667, 0.4085], ["N", 0.8333, 0.1667, 0.4085], ["Ga", 0.0, 0.5, 0.3678], ["Ga", 0.1667, 0.8333, 0.3678], ["Ga", 0.0, 0.0, 0.3678], ["Ga", 0.1667, 0.3333, 0.3678], ["Ga", 0.3333, 0.6667, 0.3678], ["Ga", 0.3333, 0.1667, 0.3678], ["Ga", 0.5, 0.5, 0.3678], ["Ga", 0.6667, 0.8333, 0.3678], ["Ga", 0.5, 0.0, 0.3678], ["Ga", 0.6667, 0.3333, 0.3678], ["Ga", 0.8333, 0.6667, 0.3678], ["Ga", 0.8333, 0.1667, 0.3678], ["N", 0.1667, 0.6667, 0.3544], ["N", 0.3333, 1.0, 0.3544], ["N", 0.1667, 0.1667, 0.3544], ["N", 0.3333, 0.5, 0.3544], ["N", 0.5, 0.8333, 0.3544], ["N", 0.5, 0.3333, 0.3544], ["N", 0.6667, 0.6667, 0.3544], ["N", 0.8333, 1.0, 0.3544], ["N", 0.6667, 0.1667, 0.3544], ["N", 0.8333, 0.5, 0.3544], ["N", 0.0, 0.8333, 0.3544], ["N", 1.0, 0.3333, 0.3544], ["H", 0.3333, 1.0, 0.3332], ["H", 0.1667, 0.1667, 0.3332], ["H", 0.3333, 0.5, 0.3332], ["H", 0.5, 0.8333, 0.3332], ["H", 0.6667, 0.6667, 0.3332], ["H", 0.6667, 0.1667, 0.3332], ["H", 0.8333, 0.5, 0.3332], ["H", 0.0, 0.8333, 0.3332], ["H", 1.0, 0.3333, 0.3332], ["Ga", 0.0083, 0.503, 0.0003], ["Ga", 0.1652, 0.8318, 0.9993], ["Ga", 0.0028, 0.0008, 0.9962], ["Ga", 0.1767, 0.34, 0.9941], ["Ga", 0.3383, 0.6713, 0.9975], ["Ga", 0.336, 0.173, 0.0072], ["Ga", 0.5021, 0.5052, 0.999], ["Ga", 0.6715, 0.8382, 0.9996], ["Ga", 0.4984, 0.9943, 0.0095], ["Ga", 0.6669, 0.3348, 0.9963], ["Ga", 0.839, 0.6667, 0.0005], ["Ga", 0.8475, 0.1717, 0.999], ["N", 0.1715, 0.6718, 0.0136], ["N", 0.3332, 0.0015, 0.0135], ["N", 0.1678, 0.1694, 0.0127], ["N", 0.3364, 0.5029, 0.0128], ["N", 0.5042, 0.8322, 0.0151], ["N", 0.5054, 0.3377, 0.0133], ["N", 0.6714, 0.6693, 0.0131], ["N", 0.8391, 0.0041, 0.013], ["N", 0.6695, 0.1649, 0.0116], ["N", 0.8347, 0.4959, 0.0129], ["N", 0.0039, 0.8363, 0.0134], ["N", 0.0083, 0.3361, 0.0128], ["Ga", 0.1675, 0.6669, 0.0536], ["Ga", 0.3304, 0.9985, 0.0557], ["Ga", 0.1632, 0.1674, 0.0536], ["Ga", 0.3327, 0.4994, 0.0528], ["Ga", 0.5002, 0.8292, 0.0552], ["Ga", 0.5032, 0.3369, 0.0543], ["Ga", 0.6673, 0.6669, 0.0535], ["Ga", 0.8343, 0.0004, 0.0533], ["Ga", 0.6707, 0.1697, 0.054], ["Ga", 0.8343, 0.5001, 0.0533], ["Ga", 0.9999, 0.8341, 0.0535], ["Ga", 0.0024, 0.3342, 0.0531], ["N", 0.0, 0.5, 0.0674], ["N", 0.1667, 0.8333, 0.0674], ["N", 0.0, 0.0, 0.0674], ["N", 0.1667, 0.3333, 0.0674], ["N", 0.3333, 0.6667, 0.0674], ["N", 0.3333, 0.1667, 0.0674], ["N", 0.5, 0.5, 0.0674], ["N", 0.6667, 0.8333, 0.0674], ["N", 0.5, 0.0, 0.0674], ["N", 0.6667, 0.3333, 0.0674], ["N", 0.8333, 0.6667, 0.0674], ["N", 0.8333, 0.1667, 0.0674], ["Ga", 0.0, 0.5, 0.1081], ["Ga", 0.1667, 0.8333, 0.1081], ["Ga", 0.0, 0.0, 0.1081], ["Ga", 0.1667, 0.3333, 0.1081], ["Ga", 0.3333, 0.6667, 0.1081], ["Ga", 0.3333, 0.1667, 0.1081], ["Ga", 0.5, 0.5, 0.1081], ["Ga", 0.6667, 0.8333, 0.1081], ["Ga", 0.5, 0.0, 0.1081], ["Ga", 0.6667, 0.3333, 0.1081], ["Ga", 0.8333, 0.6667, 0.1081], ["Ga", 0.8333, 0.1667, 0.1081], ["N", 0.1667, 0.6667, 0.1214], ["N", 0.3333, 1.0, 0.1214], ["N", 0.1667, 0.1667, 0.1214], ["N", 0.3333, 0.5, 0.1214], ["N", 0.5, 0.8333, 0.1214], ["N", 0.5, 0.3333, 0.1214], ["N", 0.6667, 0.6667, 0.1214], ["N", 0.8333, 1.0, 0.1214], ["N", 0.6667, 0.1667, 0.1214], ["N", 0.8333, 0.5, 0.1214], ["N", 0.0, 0.8333, 0.1214], ["N", 1.0, 0.3333, 0.1214], ["Ga", 0.1667, 0.6667, 0.1622], ["Ga", 0.3333, 1.0, 0.1622], ["Ga", 0.1667, 0.1667, 0.1622], ["Ga", 0.3333, 0.5, 0.1622], ["Ga", 0.5, 0.8333, 0.1622], ["Ga", 0.5, 0.3333, 0.1622], ["Ga", 0.6667, 0.6667, 0.1622], ["Ga", 0.8333, 1.0, 0.1622], ["Ga", 0.6667, 0.1667, 0.1622], ["Ga", 0.8333, 0.5, 0.1622], ["Ga", 0.0, 0.8333, 0.1622], ["Ga", 1.0, 0.3333, 0.1622], ["N", 0.0, 0.5, 0.1755], ["N", 0.1667, 0.8333, 0.1755], ["N", 0.0, 0.0, 0.1755], ["N", 0.1667, 0.3333, 0.1755], ["N", 0.3333, 0.6667, 0.1755], ["N", 0.3333, 0.1667, 0.1755], ["N", 0.5, 0.5, 0.1755], ["N", 0.6667, 0.8333, 0.1755], ["N", 0.5, 0.0, 0.1755], ["N", 0.6667, 0.3333, 0.1755], ["N", 0.8333, 0.6667, 0.1755], ["N", 0.8333, 0.1667, 0.1755], ["Ga", 0.0, 0.5, 0.2162], ["Ga", 0.1667, 0.8333, 0.2162], ["Ga", 0.0, 0.0, 0.2162], ["Ga", 0.1667, 0.3333, 0.2162], ["Ga", 0.3333, 0.6667, 0.2162], ["Ga", 0.3333, 0.1667, 0.2162], ["Ga", 0.5, 0.5, 0.2162], ["Ga", 0.6667, 0.8333, 0.2162], ["Ga", 0.5, 0.0, 0.2162], ["Ga", 0.6667, 0.3333, 0.2162], ["Ga", 0.8333, 0.6667, 0.2162], ["Ga", 0.8333, 0.1667, 0.2162], ["N", 0.1667, 0.6667, 0.2296], ["N", 0.3333, 1.0, 0.2296], ["N", 0.1667, 0.1667, 0.2296], ["N", 0.3333, 0.5, 0.2296], ["N", 0.5, 0.8333, 0.2296], ["N", 0.5, 0.3333, 0.2296], ["N", 0.6667, 0.6667, 0.2296], ["N", 0.8333, 1.0, 0.2296], ["N", 0.6667, 0.1667, 0.2296], ["N", 0.8333, 0.5, 0.2296], ["N", 0.0, 0.8333, 0.2296], ["N", 1.0, 0.3333, 0.2296], ["H", 0.3333, 1.0, 0.2508], ["H", 0.1667, 0.1667, 0.2508], ["H", 0.3333, 0.5, 0.2508], ["H", 0.5, 0.8333, 0.2508], ["H", 0.6667, 0.6667, 0.2508], ["H", 0.6667, 0.1667, 0.2508], ["H", 0.8333, 0.5, 0.2508], ["H", 0.0, 0.8333, 0.2508], ["H", 1.0, 0.3333, 0.2508], ["Mg", 0.131, 0.1016, 0.8939], ["O", 0.5522, 0.7106, 0.7525], ["O", 0.5134, 0.9015, 0.7149], ["Sr", 0.7485, 0.2716, 0.839], ["O", 0.3084, 0.6483, 0.6215], ["Mg", 0.0174, 0.667, 0.9426], ["N", 0.0475, 0.3188, 0.7119], ["O", 0.2884, 0.7795, 0.6698], ["N", 0.0563, 0.892, 0.8839], ["O", 0.4787, 0.9798, 0.6224], ["Mg", 0.0749, 0.9751, 0.8435], ["Mg", 0.363, 0.87, 0.7462], ["Mg", 0.4347, 0.285, 0.6892], ["O", 0.924, 0.4786, 0.743], ["O", 0.6447, 0.3129, 0.7696], ["N", 0.1502, 0.3296, 0.6273], ["O", 0.9967, 0.4983, 0.6187], ["O", 0.715, 0.6927, 0.9181], ["Mg", 0.7224, 0.4072, 0.7343], ["O", 0.2123, 0.4387, 0.8361], ["Mg", 0.3573, 0.3745, 0.9327], ["O", 0.0493, 0.6072, 0.7923], ["O", 0.3925, 0.556, 0.9094], ["O", 0.9921, 0.1603, 0.9002], ["Mg", 0.5152, 0.3461, 0.6327], ["O", 0.2271, 0.1879, 0.6775], ["O", 0.6184, 0.4211, 0.6675], ["Mg", 0.2084, 0.779, 0.8082], ["O", 0.835, 0.7643, 0.6719], ["O", 0.5508, 0.4034, 0.9087], ["Mg", 0.4465, 0.257, 0.756], ["Mg", 0.517, 0.5455, 0.7188], ["O", 0.513, 0.4097, 0.8428], ["Mg", 0.6748, 0.0528, 0.6288], ["Mg", 0.1648, 0.0002, 0.9426], ["N", 0.3576, 0.6983, 0.96], ["Mg", 0.9552, 0.6484, 0.8262], ["N", 0.654, 0.3092, 0.9576], ["Mg", 0.6765, 0.5936, 0.8347], ["Mg", 0.6638, 0.2591, 0.6663], ["O", 0.2997, 0.1607, 0.9199], ["Mg", 0.6386, 0.1116, 0.9577], ["O", 0.6781, 0.734, 0.8055], ["N", 0.9552, 0.5363, 0.6726], ["Sr", 0.4237, 0.1809, 0.8644], ["Mg", 0.9921, 0.3523, 0.6435], ["Mg", 0.6647, 0.9028, 0.7341], ["Mg", 0.3218, 0.3459, 0.8281], ["Mg", 0.9701, 0.8123, 0.6399], ["N", 0.0003, 0.0008, 0.9577], ["O", 0.0882, 0.8623, 0.8145], ["O", 0.1527, 0.8326, 0.6248], ["Mg", 0.9985, 0.6204, 0.885], ["O", 0.937, 0.0133, 0.8216], ["Mg", 0.0055, 0.9465, 0.7883], ["O", 0.8522, 0.6653, 0.9624], ["O", 0.2041, 0.173, 0.8542], ["Mg", 0.6581, 0.6712, 0.6451], ["O", 0.6878, 0.0168, 0.8409], ["Mg", 0.3564, 0.6452, 0.7652], ["Mg", 0.5269, 0.0839, 0.7103], ["N", 0.4016, 0.8239, 0.7918], ["Mg", 0.7461, 0.8776, 0.8355], ["N", 0.3663, 0.3326, 0.7275], ["Mg", 0.2404, 0.3092, 0.7637], ["Mg", 0.1012, 0.4732, 0.7407], ["O", 0.0261, 0.5137, 0.9619], ["Mg", 0.8555, 0.4282, 0.7832], ["Mg", 0.1142, 0.4699, 0.8053], ["Mg", 0.8553, 0.3714, 0.9444], ["O", 0.4605, 0.1248, 0.6749], ["Mg", 0.89, 0.1228, 0.7919], ["O", 0.8035, 0.1938, 0.6527], ["Mg", 0.3241, 0.8322, 0.9394], ["O", 0.8777, 0.51, 0.9158], ["Mg", 0.3394, 0.0, 0.6449], ["Mg", 0.1187, 0.6921, 0.6966], ["Mg", 0.8715, 0.7945, 0.7197], ["O", 0.5334, 0.1513, 0.8169], ["N", 0.7169, 0.5846, 0.7267], ["Mg", 0.6806, 0.5152, 0.9423], ["Mg", 0.237, 0.3582, 0.6981], ["Sr", 0.1982, 0.0464, 0.7204], ["Mg", 0.957, 0.142, 0.7331], ["O", 0.6735, 0.3235, 0.6214], ["N", 0.4079, 0.0649, 0.745], ["Mg", 0.4946, 0.9629, 0.8279], ["N", 0.6557, 0.8559, 0.6292], ["Mg", 0.5608, 0.5752, 0.8918], ["Sr", 0.0138, 0.2236, 0.853], ["Mg", 0.3815, 0.7169, 0.6987], ["Mg", 0.1477, 0.6592, 0.6403], ["Mg", 0.5137, 0.6746, 0.9442], ["Sr", 0.621, 0.0032, 0.8908], ["O", 0.5127, 0.5051, 0.9609], ["O", 0.9093, 0.7974, 0.7628], ["O", 0.4988, 0.5079, 0.622], ["Mg", 0.5662, 0.1055, 0.7753], ["O", 0.7113, 0.0234, 0.7699], ["Mg", 0.9061, 0.3732, 0.7014], ["Mg", 0.3338, 0.5009, 0.6417], ["O", 0.6704, 0.8429, 0.9619], ["Mg", 0.7868, 0.5741, 0.6872], ["O", 0.1171, 0.6678, 0.8508], ["O", 0.2077, 0.4616, 0.7719], ["O", 0.8281, 0.5898, 0.8641], ["O", 0.8393, 0.1878, 0.9594], ["Mg", 0.7088, 0.668, 0.7673], ["N", 0.1828, 0.3414, 0.9555], ["O", 0.6518, 0.2322, 0.8854], ["O", 0.3767, 0.3074, 0.7907], ["O", 0.9208, 0.3061, 0.8051], ["O", 0.1753, 0.708, 0.9099], ["O", 0.6727, 0.7297, 0.8636], ["Mg", 0.5051, 0.2136, 0.9258], ["O", 0.4875, 0.0191, 0.9317], ["O", 0.0579, 0.7972, 0.7179], ["N", 0.4113, 0.5646, 0.6817], ["Mg", 0.7191, 0.4301, 0.8904], ["Sr", 0.865, 0.0049, 0.6677], ["O", 0.2455, 0.6737, 0.7313], ["O", 0.1762, 0.8481, 0.9604], ["Mg", 0.1784, 0.1711, 0.6389], ["Mg", 0.0013, 0.1722, 0.9414], ["O", 0.7664, 0.5019, 0.8106], ["O", 0.845, 0.9598, 0.7168], ["O", 0.4003, 0.919, 0.8642], ["Mg", 0.8254, 0.8237, 0.9475], ["Mg", 0.9939, 0.6818, 0.7531], ["O", 0.0082, 0.9961, 0.6256], ["Mg", 0.2014, 0.5259, 0.9435], ["Mg", 0.5927, 0.833, 0.7873], ["O", 0.0477, 0.1284, 0.7673], ["Mg", 0.212, 0.8439, 0.8776], ["Mg", 0.5604, 0.3427, 0.8057], ["Sr", 0.3079, 0.6303, 0.8681], ["O", 0.8153, 0.6523, 0.621], ["Mg", 0.4487, 0.8018, 0.6424], ["Mg", 0.8375, 0.4986, 0.6358], ["O", 0.7038, 0.2666, 0.7066], ["Mg", 0.8423, 0.7617, 0.8855], ["O", 0.3427, 0.1674, 0.6226]]}, "definitions": "The barrier for holes is the channel's valence edge less the insulator's, and that for electrons is the insulator's conduction edge less the channel's. By our own rule, the glass's valence edge passes over one filled level for every 20 anions, which in oxides usually puts it 0.2 to 0.7 eV under the highest, and with nitrogen can put it further. Its conduction edge passes over up to as many empty levels that are spread over fewer than ten atoms.", "run_times": ["r²SCAN and HSE06 on the channel's crystal (4 atoms): 11 s on 16 vCPUs (Intel Xeon).", "melt, quench and vibrations of the glass with PET-MAD, 6 runs (132 atoms): 2,327 to 2,638 s each on 4 vCPUs (AMD EPYC).", "r²SCAN relaxation of the glass in the DFT code, 6 runs (132 atoms): 202 to 962 s each on 16 vCPUs (AMD EPYC, Intel Xeon).", "levels of the glass in the DFT code, once with HSE06 and twice with dielectric-dependent PBE0, 6 runs (132 atoms): 312 to 598 s each on 16 vCPUs (AMD EPYC, Intel Xeon).", "melt and quench of the insulator on the channel with PET-MAD, 10 runs (310 atoms): 748 to 3,201 s each on 16 vCPUs (AMD EPYC, Intel Xeon).", "r²SCAN relaxation of the stack in the DFT code, 10 runs (400 atoms): 369 to 1,045 s each on 16 vCPUs (AMD EPYC)."]}